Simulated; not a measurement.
{"formula": "In2O3", "space_group": "Ia-3", "property": "point defect", "of": {"defect": "interstitial Ti"}, "method": {"name": "HSE06 supercell at one k-point, with the atoms relaxed from where r²SCAN left them after a search in PBEsol, and corrected for its size", "program": "VASP 6.6.1, with our DFT code for the band gap and the permittivities, and pydefect 0.10.1 for the correction", "known_error": "Twelve levels of V to Ni in five semiconductors, none an oxide or halide, lay 0.2 eV too near the valence band on average and up to 0.75; those tests had no relaxation in the hybrid. This method failed a later check on impurities of many sorts, though it would have passed without the cases in Ge. It missed 11 of 52 measured levels, and we allowed at most a fifth. With each missed one put at a band edge, it was off by 17% of the gap on average, and a guess of mid-gap by 24%. That leaves out 54 more, which it hadn't settled or hadn't been run for. Of the 33 in hosts other than Ge it missed 2, and was off by 9%, against that guess's 24%."}, "notes": ["Charges from +4 to +2 were calculated, in a supercell of 80 atoms whose images lie 10.2 Å apart. There, at one mean-value k-point, away from Γ, VASP relaxed ten defect structures with PBEsol, and then, with r²SCAN, the best at each charge that the defect held. A relaxation stops, often at its first step in the second functional, once it is predicted to gain under 4 meV more in the first or 8 meV in the second, and that gain is counted. One that runs out of steps may have up to 50 meV left. The size correction (after Kumagai and Oba) uses a static permittivity of 10.5.", "Each charge's spin was chosen at a k-point that splits degenerate levels, and in PBEsol unless another came close there, so a higher one may be the true one. Only its likeliest places were calculated, so a lower one may have been missed. Only the nearest neighbours are listed, so longer bonds may be left out.", "The remaining notes are on the crystal's structure and ground state.", "The gap of an oxide of Zn, Cd, In or tetravalent Sn in r²SCAN is often half the real one."], "caution": "Some of these results are doubtful; see the notes after them.", "structure": {"cell": {"a": 10.158}, "sites": [["In", "8a", 0, 0, 0], ["In", "24d", 0.2839, 0, 0.25], ["O", "48e", 0.0954, 0.1402, 0.6321]], "relaxed_in": "r²SCAN", "starting_structure": "a measured one from the Crystallography Open Database"}, "values": {"stable_charges": null, "transition_levels": null}, "ground_state": {"method": "r²SCAN", "program": "our DFT code", "energy_above_hull_meV_per_atom": 0, "magnetic_order": "none"}, "notes_on_the_results": {"notes": ["The defect's levels aren't settled, since at a charge of +4 a run didn't finish or didn't settle. The study goes on without counting those runs of the defect, so none of the numbers below is settled.", "VASP then relaxed the perfect cell and four of the defect's structures in HSE06, on the same lattice. The perfect cell's atoms hardly moved. The valence-band top is the perfect cell's highest level, moved by r²SCAN's step from its k-point to the true top, and the gap of 2.6 eV is HSE06's by our DFT code.", "As the Fermi level rises through the gap, the defect's charge goes from +4 to +3, then +2, then +1, then 0. (+4/+3) isn't settled: at a charge of +3, the study in r²SCAN, with self-interaction taken out, traps its electron, and the hybrid binds it less than that study does, and by under 0.6 eV if at all, starting from a structure from that study. (+3/+2) isn't settled: at a charge of +3, the study in r²SCAN, with self-interaction taken out, traps its electron, and the hybrid binds it less than that study does, and by under 0.6 eV if at all, starting from a structure from that study. (+2/+1) isn't settled: at a charge of +2, a further electron may well be held like the one before it, but this method can't show by how much. (+1/0) isn't settled: at a charge of +1, a further electron may well be held like the one before it, but this method can't show by how much. It isn't known whether the defect can turn negative.", "Counting from the valence-band top, the study from r²SCAN's energies, in the same gap, has (+4/+3) at 1.65 eV; (+3/+2) not settled; (+2/+1) not settled; (+1/0) not settled. That study's energy at a charge of +3 isn't plain r²SCAN's, whose self-interaction tends to spread a carrier. The trapped electron's energy is taken from its orbital, as calculated in the same structure without that carrier.", "At a charge of +4, it has 6 O at 1.98 Å.", "The defect's own relaxation in HSE06 gained 0.03 eV at +4. With self-interaction taken out, the study in r²SCAN traps an electron 0.94 eV from the conduction-band bottom, at a charge of +3. Methods can differ by half an eV or more on such a carrier, even on one structure.", "At a charge of +4 at least one starting structure didn't settle, or rearranged the whole cell, and is left out. Where Ti has a partly filled d or f shell, its levels are less sure, since its starting structures and spins come from semilocal functionals, and a hybrid too can misplace such a shell.", "These further numbers aren't settled. A state at a charge of +3 isn't counted, since a carrier is bound less than in r²SCAN with its self-interaction taken out. A state at a charge of +2 isn't counted, since a carrier is held only weakly or loosely, and a distortion that wasn't calculated might trap it. If they are counted, then by HSE06's own states, at +4, +3 and +2, (+4/+3) lies 0.57 eV below the conduction-band bottom, (+3/+2) lies 0.21 eV inside the conduction band and the uncounted state at a charge of +2 misses being stable by 0.21 eV. The energy of so spread an electron depends on the cell. At its one k-point, the perfect crystal's lowest empty level lies 0.94 eV above the conduction-band bottom, and the electron gains up to 0.12 eV by exchange with itself.", "No functional gave this defect settled charges or levels, so there are none to compare.", "Across a series of dopants between the atoms in this crystal, r²SCAN and HSE06 agree on the trend of the levels that both give as values. Among 5 dopants, 11 pairs of those levels have the same charges and lie at least 5% of the gap apart in some functional, and both put 11 of these pairs in the same order. That leaves out any level that one of them doesn't settle, on which they may agree less. On whether a dopant can turn positive, negative, both or neither anywhere in the gap, they agree for 7 of the 7 whose stable charges both give. DD-RSH-CAM has too few of those levels to be compared."]}, "run_times": {"this_property": ["Our DFT code, r²SCAN single point (40 atoms, 3×3×3 k-mesh): 7 s on 4 vCPUs (AMD EPYC).", "Our DFT code, HSE06 single point with band energies (40 atoms, 3×3×3 k-mesh, bands at 4 k-points): 1.7 min on 32 vCPUs (AMD EPYC).", "Our DFT code, r²SCAN single point with band energies (40 atoms, 32 k-points, bands at 4 k-points): 18 s on 4 vCPUs (AMD EPYC).", "Our DFT code, r²SCAN DFPT Γ-point phonons, permittivity and Born charges with their ground state (40 atoms, 3×3×3 k-mesh, further k-points of its own for the field's response): 2.6 min on 16 vCPUs (AMD EPYC).", "pydefect, finite-size charge corrections, 20 runs: 1 to 7 s each on 4 vCPUs (AMD EPYC), summing to 55 s.", "Its runs, timed or not, include those on the perfect crystal, and the semilocal search for the defect's structures."]}}